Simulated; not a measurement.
{"fragment": "MoOBr", "formula": "MoOBr", "face": "Mo(111)", "about": "Part of a network of reactions for the thermal atomic layer deposition of Mo on itself. The slab was cut from the crystal at rev-vdW-DF2's lattice (a = 3.149 Å), and is 9.7 Å thick, with its lowest 50% of atoms held. In rev-vdW-DF2 its surface energy is 8% above that of the lowest face that was tried, (110). In rev-vdW-DF2's tests of this slab with Cl, CO and an adatom, a finer k-mesh than the energies' moved an energy of adsorption by up to 0.03 eV (1.5%), a wider cell (where the site was the same) by 0.010 eV (0.6%), and more held layers by 0.06 eV (3.7%), where the percentages are of those energies' mean size.", "method": "Plane-wave PAW DFT. rev-vdW-DF2 made the structures and vibrations, from starts that learned potentials proposed, and r²SCAN+rVV10, optB88-vdW and RPBE are single points on those structures. optB88-vdW is close kin to rev-vdW-DF2, so their agreement shows little, and RPBE has no dispersion, so it binds large fragments too weakly. A star marks what is adsorbed. Each fragment is alone in its cell on a clean face, where a film that grows is crowded and rough. Energies are electronic, with no zero-point energy unless they say so. The slab is Mo84, with its lowest 42 atoms held, in a cell of 1.20 nm² by 25 Å, with a dipole correction. Its k-mesh is 2×2 shifted for structures and 3×3 shifted for energies, which are extrapolated from a Gaussian smearing of 0.2 eV. Each energy had a search for lower electronic states. rev-vdW-DF2's also tested for a magnet, and the other methods have spin only where it found one. Free molecules and solids were relaxed in rev-vdW-DF2 too, in cells and meshes of their own, and each method has one cutoff for them and the slab. Atoms count as bonded within 1.22 times the sum of their covalent radii plus 0.1 Å, and hollows of different stacking aren't told apart. Wavenumbers are with the slab held still, so by the reduced mass the stretch of a bond to one of its atoms is too low, by up to about half where that atom is much the lighter.", "search": "The learned potential PET-MAD relaxed 112 starts, which were made by docking it at random sites. It then tried 64 changes to the lowest. Another learned potential relaxed 144 more starts. DFT relaxed 5 of the proposed structures.", "known_errors": ["Against 9 binding energies of H, O and small molecules on Ru, Rh and Ir, derived from measurements, the mean absolute error was 0.33 eV (29% of the mean size) in rev-vdW-DF2, 0.49 (43%) in r²SCAN+rVV10, 0.33 (29%) in optB88-vdW and 0.29 (25%) in RPBE. In rev-vdW-DF2, all of them were too strong. RPBE's error is mostly that of NH₃ and two alkanes, which it binds too weakly or not at all. In rev-vdW-DF2, 7 differences between them of over 0.2 eV (0.61 on average) were 25% off, and 100% had the right sign. So rev-vdW-DF2 missed our pass mark (0.2 eV and 25%, with differences under 50% off and 85% right in sign). Trends between faces are barely tested. No measured case had a halogen, a precursor or a large ligand, or was on Mo or a compound.", "In all 26 whole reactions that were checked against tabulated enthalpies (of metal halides, carbonyls and RuO₄), all four methods put the way from the gaseous precursor to the film too far uphill, by a mean 1.6 to 1.9 eV a molecule (47% to 57% of the mean size). Their spread doesn't show this error, and how it's shared among the steps is unknown.", "A random 75 early fragments were searched again, about three times as hard and from another seed. In rev-vdW-DF2 that found a state over 0.1 eV lower (3% of a mean formation energy) in 6 of them, by at most 0.8 eV. The larger ones among them had had about 50 to 65 starts on PET-MAD, where later ones have 112."], "first_starts_that_became_something_else_on_PET-MAD": {"MoO* + Br*": 24, "Mo* + Br* + O*": 2}, "adsorption_energy_eV": {"reaction": "MoOBr(g) → MoOBr*", "unpaired_electrons_in_the_gas": 3, "rev-vdW-DF2": -7.02, "r²SCAN+rVV10": -7.1, "optB88-vdW": -6.88, "RPBE": -5.6, "range": "1.50 eV, 23% of their mean size (0.22 eV without RPBE)", "signs": "agree"}, "formation_energy_eV": {"reaction": "Mo(solid) + HBr(g) + H2O(g) → MoOBr* + 1.5 H2(g)", "rev-vdW-DF2": -3.63, "r²SCAN+rVV10": -3.9, "optB88-vdW": -3.78, "RPBE": -2.92, "range": "0.98 eV, 28% of their mean size (0.27 eV without RPBE)", "signs": "agree"}, "desorption": {"about": "Whole, by detailed balance with an ideal gas, assuming that every collision sticks with no barrier, on 15 sites a nm². It may react sooner. The adsorbate's atoms vibrate harmonically on a rigid slab, with imaginary modes and those under 50 cm⁻¹ raised to that, which understates the entropy of what is loosely bound.", "°C": [200, 300, 400], "rev-vdW-DF2_zero_point_change_on_adsorbing_eV": 0.04, "free_energy_of_adsorption_at_10_Pa_eV": {"rev-vdW-DF2": [-5.53, -5.23, -4.94], "r²SCAN+rVV10": [-5.6, -5.31, -5.01], "optB88-vdW": [-5.39, -5.09, -4.8], "RPBE": [-4.1, -3.81, -3.51]}, "log10_rate_constant_per_s": {"rev-vdW-DF2": [-55.2, -42.3, -33.3], "r²SCAN+rVV10": [-55.9, -42.9, -33.8], "optB88-vdW": [-53.7, -41.1, -32.2], "RPBE": [-40.0, -29.7, -22.6], "range": [15.9, 13.2, 11.2], "range_without_RPBE": [2.2, 1.8, 1.6]}}, "in_rev-vdW-DF2": {"bonded": "Mo to 7 Mo; Br to 1 Mo; O to 2 Mo", "bonds_to_the_slab_Å": {"Mo1–Mo(s)": [2.53, 2.61, 2.83, 2.86, 3.02, 3.06, 3.19], "Br2–Mo(s)": [2.63], "O3–Mo(s)": [2.06, 2.13]}, "own_bonds_Å": {"Mo1–Br2": 2.57, "Mo1–O3": 1.96}, "bader_charge_e": -1.06, "bader_charges_e": {"Mo1": 0.55, "Br2": -0.53, "O3": -1.08}, "work_function_eV": {"clean": 4.27, "with_it": 4.41}, "d_band_centre_of_the_bonded_atoms_when_clean_eV": -0.17, "largest_move_of_a_slab_atom_Å": 0.15, "wavenumbers_cm-1": "36 83 119 129 164 225 285 397 519", "poses_and_their_eV_above_it_on_the_structures_mesh": [["Mo to 7 Mo; Br to 1 Mo; O to 2 Mo", 0.0], ["Mo to 7 Mo; Br to 1 Mo; O to 2 Mo", 0.02], ["Mo to 7 Mo; Br to 2 Mo; O to 1 Mo", 0.04], ["Mo to 7 Mo; Br to 2 Mo; O to 2 Mo", 0.07], ["Mo to 7 Mo; Br to 1 Mo; O to 1 Mo", 0.1]], "structure_Å": "Mo1 0.00 0.00 0.99; Br2 -0.35 1.97 2.61; O3 -0.22 -1.93 1.24; Mo(s) -0.15 0.06 -1.53; Mo(s) 0.71 -2.47 -0.59; Mo(s) 1.56 2.02 -0.71; Mo(s) -2.67 0.55 -0.67; Mo(s) 2.41 -0.34 0.08; Mo(s) -1.90 -1.92 0.05; Mo(s) -0.99 2.51 0.12"}, "run_times": ["a search for a fragment's poses with the learned potential PET-MAD (87 atoms): 513 s on 16 vCPUs (Intel Xeon).", "relaxations with a learned potential, and not DFT (87 atoms): 22 s on one shared H100.", "rev-vdW-DF2 relaxation of a slab, 6 runs (84 to 87 atoms): 71 to 509 s each on 16 vCPUs (AMD EPYC, Intel Xeon).", "rev-vdW-DF2 single point on a slab, with a search for lower electronic states, 4 runs (84 to 87 atoms): 55 to 929 s each on 16 vCPUs (AMD EPYC, Intel Xeon).", "r²SCAN+rVV10 single point on a slab, with a search for lower electronic states, 2 runs (84 to 87 atoms): 183 to 505 s each on 16 vCPUs (AMD EPYC, Intel Xeon).", "optB88-vdW single point on a slab, with a search for lower electronic states, 2 runs (84 to 87 atoms): 81 to 156 s each on 16 vCPUs (Intel Xeon).", "RPBE single point on a slab, with a search for lower electronic states, 2 runs (84 to 87 atoms): 72 to 168 s each on 16 vCPUs (AMD EPYC, Intel Xeon).", "rev-vdW-DF2 force constants of an adsorbate by finite differences in the DFT code (87 atoms): 286 s on 16 vCPUs (AMD EPYC)."]}